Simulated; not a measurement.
{"formula": "VFeSi2", "space_group": "Immm", "property": "band gap", "method": {"name": "HSE06, without phonons or spin–orbit coupling", "program": "dft", "known_error": "In our tests HSE06 closed several narrow gaps, of up to 0.3 eV, and an optical one of 0.75 eV. A zero can also be false where the real crystal has a lower symmetry."}, "notes": ["The remaining notes are on the crystal's structure and ground state.", "r²SCAN puts the magnetic metals Cr, Fe and Co too low in energy beside many of their compounds, so one that has been made can seem unstable, most of all where that element is among its competing phases.", "r²SCAN can give a metal moments that are too large, or that the real one lacks, and can choose the wrong order."], "caution": "Some of these results are doubtful; see the notes after them.", "structure": {"cell": {"a": 4.839, "b": 7.489, "c": 15.959}, "sites": [["V", "4i", 0, 0, 0.1398], ["V", "8l", 0, 0.2611, 0.4098], ["Fe", "4g", 0, 0.2483, 0], ["Fe", "8k", 0.25, 0.25, 0.25], ["Si", "4e", 0.2603, 0, 0], ["Si", "4f", 0.2599, 0.5, 0], ["Si", "4i", 0, 0, 0.3029], ["Si", "4j", 0.5, 0, 0.203], ["Si", "8l", 0, 0.3448, 0.1336]], "relaxed_in": "r²SCAN", "starting_structure": "a calculated one from the Alexandria database"}, "values": {"band_gap_eV": 0.0}, "ground_state": {"method": "r²SCAN", "program": "dft", "energy_above_hull_meV_per_atom": 35, "band_gap_eV": 0.0, "magnetic_order": "antiferromagnetic", "kind_of_order_is_decided_in_this_method": false}, "notes_on_the_results": {"notes": ["The moments change markedly in HSE06: one on Fe is 1.08 μB, against 0.10 μB in r²SCAN.", "In a metal a hybrid usually overstates the moments of d electrons, so the larger moment needn't be the right one.", "The remaining notes are on the crystal's structure and ground state.", "The magnetic order is undecided, since the lowest states are too close to rank with confidence.", "In its magnetic order, a distortion strains the crystal by up to 0.2% and shifts atoms by up to 0.01 Å, which is averaged out in the structure that is given."]}, "run_times": {"this_property": ["HSE06 single point with band energies (48 atoms, 24 k-points, bands at 11 k-points, spin-polarised): 2.8 min on 32 vCPUs (AMD EPYC).", "HSE06 single point (48 atoms, 24 k-points, spin-polarised): 1.9 min on 32 vCPUs (AMD EPYC).", "Together these used 2.5 vCPU-hours."]}}